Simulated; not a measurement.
{"formula": "Bi5V2O12", "space_group": "C2", "property": "refractive index and optical absorption", "method": {"name": "r²SCAN+U by independent particles, moved to HSE06's gap, without excitons, local fields, phonons or spin–orbit coupling", "program": "dft", "known_error": "We have no test on magnets, and in our tests on 54 other crystals with direct gaps over 1.2 eV, it missed the refractive index measured below the gap by 3% on average."}, "notes": ["In a magnet one shift for all transitions is crude, and those within an ion's own shell, which colour many such crystals, are missing. If p, d or f levels of Bi form a band edge, spin–orbit coupling mixes them, which can brighten a weak or forbidden transition, though not one that parity forbids, and can shrink the spread between polarisations.", "Spin–orbit coupling, which is left out, narrows the band gap by an estimated 0.08 eV, and may move the onsets by as much.", "The onsets share the error of HSE06's gap. In our tests on seven magnetic oxides of Ti or V, HSE06's gap was 0.9 to 2.2 eV wider than the measured one.", "The remaining notes are on the crystal's structure and ground state.", "r²SCAN+U can choose the wrong magnetic order, or give one to a crystal that really has none.", "A U can give moments to a compound with one d electron that really has none, as it does the metal SrVO₃, and VO₂, whose ions really pair.", "With a U, an order of the d orbitals can distort a crystal far more than it really does."], "structure": {"cell": {"a": 12.528, "b": 6.049, "c": 7.433, "beta": 107.08}, "sites": [["Bi", "2a", 0, 0, 0], ["Bi", "4c", 0.1852, 0.4963, 0.857], ["Bi", "4c", 0.1881, 0.4968, 0.3297], ["V", "2b", 0, 0.2028, 0.5], ["V", "2b", 0, 0.7365, 0.5], ["O", "4c", 0.0004, 0.0117, 0.6773], ["O", "4c", 0.0015, 0.4977, 0.3229], ["O", "4c", 0.1473, 0.2594, 0.0757], ["O", "4c", 0.1497, 0.2612, 0.5745], ["O", "4c", 0.1512, 0.7447, 0.0754], ["O", "4c", 0.1517, 0.7479, 0.5777]], "relaxed_in": "r²SCAN+U (U = 1 eV on V)", "starting_structure": "a calculated one from the Alexandria database"}, "values": {"refractive_index_at_long_wavelengths": 2.54, "electronic_permittivity": 6.43, "refractive_index_at_589_nm": 2.73, "refractive_index_at_589_nm_by_polarisation": {"at 3° from c": 2.63, "along b": 2.66, "nearly perpendicular to the bc plane": 2.89}, "birefringence_at_long_wavelengths": 0.211, "birefringence_at_589_nm": 0.26, "abbe_number": null, "onset_of_direct_absorption_at_1_per_μm_eV": 2.59, "onset_above_band_gap_eV": 0.01, "onset_of_direct_absorption_at_10_per_μm_eV": 3.19, "direct_absorption_at_589_nm_per_μm": 0, "efficiency_of_an_ideal_solar_cell_0.5_μm_thick_by_direct_absorption_percent": 10.5}, "ground_state": {"method": "r²SCAN+U", "program": "dft", "energy_above_hull_meV_per_atom": 79, "magnetic_order": "antiferromagnetic"}, "notes_on_the_results": {"notes": ["Every transition is moved up by 1.08 eV, which makes the least direct gap 2.59 eV, as in HSE06. That is also its band gap, to within 0.02 eV.", "The transition across r²SCAN+U's least direct gap is weak: its Kane energy 2|p|²/m is 0.13 eV, as a mean over polarisations. The first transition at that point whose mean Kane energy is 1 eV or more lies 2.85 eV higher.", "Some polarisation reaches 1 per μm at 2.59 eV, and at 2.76 eV all of them do, a spread of 0.18 eV. The first polarisation lies along c and the last nearly perpendicular to the bc plane, 86° apart.", "Up to 10 eV, the mean ε₂, smoothed, has peaks of 6.1 at 3.6 eV, 6.0 at 4.9 eV and 8.0 at 8.1 eV.", "The mean index rises by 0.3057 from 656 to 486 nm, for an Abbe number of 5.7, which doesn't count, since the crystal absorbs at or near those wavelengths.", "Sunlight (AM1.5G) offers 5.4 mA/cm² above the band gap of 2.57 eV, of which a film 500 nm thick on a mirror, with no reflection at its front, absorbs 5.0. With only the radiative loss of a perfect absorber with that gap, a film's efficiency would be 10.5%.", "The remaining notes are on the crystal's structure and ground state.", "The crystal's relaxation began in space group C2/m with 19 atoms in the primitive cell, and didn't keep that symmetry."]}, "run_times": {"this_property": ["HSE06 single point with band energies (38 atoms, 24 k-points, bands at 1 k-point, spin-polarised): 9.4 min on 32 vCPUs (AMD EPYC).", "r²SCAN+U single point with independent-particle optics, 2 runs (38 atoms, 72 k-points, spin-polarised): 1.8 min (1 k-point for the optics, 74 empty bands) and 51 min (135 empty bands) on 16 vCPUs (AMD EPYC).", "Together these used 19 vCPU-hours."]}}